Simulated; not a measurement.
{"formula": "Ba2CuTeO6", "space_group": "P-1", "property": "the gap and the moments in HISS, a hybrid with two range separations", "method": {"name": "a middle-range hybrid, starting from the crystal as relaxed in r²SCAN", "program": "dft", "run_in": "HISS", "in_general": "HISS has exact exchange only at middle range (Lucero et al., 2012). Spin–orbit coupling and zero-point motion are left out. Allowing for those, in our tests it usually beat HSE06 in main-group semiconductors above 1.5 eV (tetrahedral ones mostly within 0.3), copper and silver halides, and wide-gap ionic crystals, though there it stays too narrow. Narrower gaps were too wide, and transition-metal oxides' by up to 3 eV. The DFT code gives the levels and the moments, and our own scripts find the band edges among them.", "caveats": ["The authors of HISS fitted its three parameters partly to the band gaps of a small set of solids, and this crystal may have been among them."]}, "notes": ["The DFT code calculated the crystal as relaxed in r²SCAN, with no atom moved and in its magnetic order, in HISS, which has exact exchange only at middle range, on PBE: at most 36%, where two electrons are 0.8 Å apart, and none where they meet or are far apart."], "structure": {"cell": {"a": 5.722, "b": 5.878, "c": 10.138, "alpha": 74.19, "beta": 88.72, "gamma": 61.06}, "sites": [["Ba", "2i", 0.1278, 0.7388, 0.3772], ["Ba", "2i", 0.2929, 0.4345, 0.8517], ["Cu", "2i", 0.3962, 0.1837, 0.2152], ["Te", "1a", 0, 0, 0], ["Te", "1f", 0.5, 0, 0.5], ["O", "2i", 0.1547, 0.6386, 0.1251], ["O", "2i", 0.1622, 0.0957, 0.1268], ["O", "2i", 0.1665, 0.1998, 0.3757], ["O", "2i", 0.328, 0.8826, 0.9105], ["O", "2i", 0.3709, 0.2756, 0.5931], ["O", "2i", 0.3798, 0.7963, 0.6418]], "relaxed_in": "r²SCAN", "starting_structure": "a calculated one from the Open Quantum Materials Database"}, "values": {"band_gap_by_HISS_in_eV": 4.51, "excess_of_the_least_direct_gap_over_the_band_gap_by_HISS_in_eV": 0.05}, "notes_on_the_results": {"notes": ["Band gap (HISS): 4.51 eV, indirect. The least direct gap is 4.56 eV. That is in the zone of the magnetic cell, which is twice as large as the crystal's primitive cell and folds its bands. r²SCAN's own gap is 1.19 eV, and its least direct gap is 1.24 eV.", "Moments in HISS: Cu 0.78 (0.64 before) μB, with a net moment of 0.00 μB per formula unit."]}, "run_times": {"this_calculation": ["HISS single point with band energies (40 atoms, 12 k-points, bands at 6 k-points, spin-polarised): 14 min on 32 vCPUs (AMD EPYC)."]}}